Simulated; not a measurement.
{"formula": "CaTa4O11", "space_group": "P6_322", "property": "the electronic and static permittivities, Born charges and optical vibrations at Γ", "method": {"name": "the dielectric response, starting from the crystal as relaxed in HSE06+D3", "program": "our DFT code", "run_in": "HSE06+D3", "as_run": ["Our DFT code calculated the response to a field and the vibrations at Γ by perturbation theory in HSE06+D3, for the relaxed crystal. The force constants come from a coarser k-mesh than usual, and are corrected by the change that r²SCAN shows between the two."], "by_quantity": ["birefringence: HSE06+D3, of the electrons alone, at long wavelengths; in size", "refractive index: HSE06+D3, of the electrons alone, at long wavelengths"], "in_general": "Perturbation theory gives the electronic permittivity and, except in most magnets, the Born charges. Where it can't take the ground state's functional, another stands in. Harmonic vibrations give the ions' part. Against measurements, r²SCAN's electronic permittivity was typically 5% off (HSE06's 2%), at worst 31% high or 66% low, and the top frequency 3%. Across 120 crystals, r²SCAN's static permittivity was typically 4% off below 20, and 21% above. Our DFT code gives the electrons' response and force constants. A repeat uses VASP. Our own scripts take slopes where runs give only forces or Berry phases, impose symmetry and sum rules, find the modes, and apply Gonze and Lee's formulas."}, "notes": ["Our DFT code calculated the response to a field and the vibrations at Γ by perturbation theory in HSE06+D3, for the relaxed crystal. The force constants come from a coarser k-mesh than usual, and are corrected by the change that r²SCAN shows between the two."], "values": {"electronic_permittivity": 4.37, "static_permittivity": 33.4, "refractive_index": 2.09, "birefringence": 0.059, "lowest_optical_vibration_at_Γ_in_cm⁻¹": 63, "highest_vibration_at_Γ_without_the_longitudinal_shift_in_cm⁻¹": 932, "highest_vibration_at_Γ_with_the_longitudinal_shift_in_cm⁻¹": 935}, "structure": {"cell": {"a": 6.174, "c": 12.21}, "sites": [["Ca", "2c", "1/3", "2/3", 0.25], ["Ta", "2d", "1/3", "2/3", 0.75], ["Ta", "6g", 0.6403, 0, 0], ["O", "4f", "1/3", "2/3", 0.0351], ["O", "6g", 0.2478, 0, 0], ["O", "12i", 0.0539, 0.4312, 0.6563]], "relaxed_in": "HSE06+D3", "starting_structure": "a measured one from the Crystallography Open Database"}, "notes_on_the_results": {"notes": ["Electronic permittivity ε∞, with the ions held: 4.29 in the plane of a and b and 4.53 along c, with a mean of 4.37. Well below the gap and above the vibrations, the mean gives a refractive index of 2.090, and the birefringence is 0.059, with the higher index for a field along c.", "Born charges in e, as means over directions: Ca +2.51, Ta1 +7.38 (principal values +6.22, +6.22 and +9.71), Ta2 +6.98 (principal values +6.13, +6.60 and +8.20), O1 −2.68 (principal values −3.29, −3.29 and −1.47), O2 −2.83 (principal values −5.30, −2.18 and −1.00), O3 −2.83 (principal values −5.47, −1.96 and −1.06).", "Static permittivity, with the ions free and the cell held: 28.2 in the plane of a and b and 43.9 along c, with a mean of 33.4. Of the 29.1 that the ions add to the mean, 5.34 comes from the vibration at 116 cm⁻¹ (kinetic energy 60% Ta, 22% Ca and 18% O), 4.07 from that at 179 cm⁻¹ (47% O, 42% Ca and 10% Ta) and 3.74 from that at 126 cm⁻¹ (56% Ta, 33% Ca and 11% O). The polar vibrations' mean frequency, weighted by what each adds and taken over inverse squares, is 173 cm⁻¹.", "Optical vibrations at Γ, without the longitudinal shift, run from 63 to 932 cm⁻¹, and number 93. The lowest one's kinetic energy is 90% Ta, and the highest one's 100% O. With the field that a long polar wave brings, the highest frequency in any direction is 935 cm⁻¹."]}, "run_times": {"this_calculation": ["Our DFT code, HSE06+D3 DFPT Γ-point phonons with their ground state (32 atoms, 18 k-points): 5.1 min on 32 vCPUs (AMD EPYC).", "Our DFT code, r²SCAN DFPT Γ-point phonons with their ground state, 2 runs (32 atoms): 28 s (18 k-points) and 72 s (32 k-points) on 16 vCPUs (AMD EPYC).", "Our DFT code, HSE06 single point (32 atoms, 18 k-points): 33 s on 16 vCPUs (AMD EPYC).", "Our DFT code, HSE06 DFPT permittivity and Born charges with their ground state (32 atoms, 18 k-points): 20 min on 32 vCPUs (Intel Xeon).", "Together these used 14 vCPU-hours."]}}